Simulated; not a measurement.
{"formula": "SrRhTeO6", "space_group": "P312", "property": "infrared spectrum", "method": {"name": "r²SCAN, from the harmonic vibrations at Γ and the Born charges, with those charges from Berry phases, and with the electronic permittivity in HSE06", "program": "dft", "known_error": "In our tests of r²SCAN on 200 measured infrared and Raman lines of 41 crystals, half of the frequencies were within 1.6% and nine in ten within 7%, soft ones worst, but no intensity was compared with a measurement; none of those tests was on a magnet."}, "notes": ["In our tests HSE06's electronic permittivity was 5% below the measured one in MnO, and 7 to 25% below PBEsol+U's in four oxides.", "By symmetry, the optical modes are 3A1, seen in Raman spectra alone; 5A2, seen in infrared spectra alone; and 8E, seen in both Raman and infrared spectra.", "Only a few kinds of bond are examined in naming a mode's motion, so it may also stretch others.", "The magnetic order has less symmetry than the atoms, and the modes are averaged over its domains, so any splitting that it causes is left out.", "The lines are at their harmonic, transverse frequencies. Stability away from Γ wasn't calculated. Intensities are areas, averaged over directions and for a mole of the formula as it's written. A relative one has the largest as 100, and is null where symmetry forbids the line. Brackets give the direction of the field that is absorbed. Only the main shares of the kinetic energy are given.", "The values leave out spin–orbit coupling.", "The remaining notes are on the crystal's structure and ground state.", "The magnetic orders were compared without spin–orbit coupling, which is strong on Rh, and can change which is lowest.", "r²SCAN can choose the wrong magnetic order, or give one to a crystal that really has none."], "caution": "The crystal's structure or ground state is in some doubt; see the notes after the results.", "values": {"infrared_active_lines": 13, "strongest_line_cm-1": 474, "its_intensity_km_per_mol": 2946, "total_intensity_km_per_mol": 5363, "highest_polar_longitudinal_frequency_cm-1": 696, "lines": [{"frequency_cm-1": 126, "symmetry": "E (⊥ c)", "relative_intensity": 5, "raman_active": true, "kinetic_energy": "Sr 78%"}, {"frequency_cm-1": 142, "symmetry": "A2 (∥ c)", "relative_intensity": 5, "raman_active": false, "kinetic_energy": "Sr 63%, O 26%"}, {"frequency_cm-1": 194, "symmetry": "A2 (∥ c)", "relative_intensity": 0, "raman_active": false, "kinetic_energy": "Te 52%, Rh 39%"}, {"frequency_cm-1": 225, "symmetry": "E (⊥ c)", "relative_intensity": 3, "raman_active": true, "kinetic_energy": "O 97%"}, {"frequency_cm-1": 252, "symmetry": "A2 (∥ c)", "relative_intensity": 1, "raman_active": false, "kinetic_energy": "O 78%"}, {"frequency_cm-1": 298, "symmetry": "A1", "relative_intensity": null, "raman_active": true, "kinetic_energy": "O 100%"}, {"frequency_cm-1": 300, "symmetry": "E (⊥ c)", "relative_intensity": 22, "raman_active": true, "kinetic_energy": "O 80%, Te 19%"}, {"frequency_cm-1": 327, "symmetry": "E (⊥ c)", "relative_intensity": 0, "raman_active": true, "kinetic_energy": "Rh 52%, Te 31%, O 17%"}, {"frequency_cm-1": 474, "symmetry": "E (⊥ c)", "relative_intensity": 100, "raman_active": true, "kinetic_energy": "O 85%", "motion": "stretches Rh–O"}, {"frequency_cm-1": 536, "symmetry": "E (⊥ c)", "relative_intensity": 5, "raman_active": true, "kinetic_energy": "O 99%", "motion": "stretches Rh–O"}, {"frequency_cm-1": 554, "symmetry": "A2 (∥ c)", "relative_intensity": 0, "raman_active": false, "kinetic_energy": "O 93%", "motion": "stretches Te–O and Rh–O"}, {"frequency_cm-1": 570, "symmetry": "E (⊥ c)", "relative_intensity": 11, "raman_active": true, "kinetic_energy": "O 97%", "motion": "stretches Te–O"}, {"frequency_cm-1": 600, "symmetry": "A1", "relative_intensity": null, "raman_active": true, "kinetic_energy": "O 100%", "motion": "stretches Rh–O"}, {"frequency_cm-1": 626, "symmetry": "A2 (∥ c)", "relative_intensity": 23, "raman_active": false, "kinetic_energy": "O 74%, Rh 15%", "motion": "stretches Rh–O and Te–O"}, {"frequency_cm-1": 670, "symmetry": "E (⊥ c)", "relative_intensity": 5, "raman_active": true, "kinetic_energy": "O 94%", "motion": "stretches Te–O"}, {"frequency_cm-1": 672, "symmetry": "A1", "relative_intensity": null, "raman_active": true, "kinetic_energy": "O 100%", "motion": "stretches Te–O"}]}, "structure": {"cell": {"a": 5.209, "c": 5.4}, "sites": [["Sr", "1a", 0, 0, 0], ["Rh", "1d", "1/3", "2/3", 0.5], ["Te", "1f", "2/3", "1/3", 0.5], ["O", "6l", 0.3778, 0.0073, 0.7012]], "relaxed_in": "r²SCAN", "starting_structure": "a calculated one, made by putting other elements into a structure from the Materials Project or the Crystallography Open Database and relaxing it with the learned potential PET-OMat"}, "ground_state": {"method": "r²SCAN", "program": "dft", "energy_above_hull_meV_per_atom": 9, "magnetic_order": "ferromagnetic", "kind_of_order_is_decided_in_this_method": false}, "notes_on_the_results": {"notes": ["The Born charges, as means over directions and each element's atoms, are 2.79 for Sr, 2.91 for Rh, 4.96 for Te and −1.78 for O. A line's dipole needn't follow from the mean Born charges, since their principal values run from 1.73 to 3.50 for Rh, from 2.17 to 6.35 for Te and from −2.80 to −0.86 for O.", "The remaining notes are on the crystal's structure and ground state.", "The magnetic order is undecided, since the lowest states are too close to rank with confidence.", "A distortion to a lower symmetry strains the crystal by up to 1.4% and shifts atoms by up to 0.05 Å, which is averaged out in the structure that is given.", "Without a U, the gap in r²SCAN of a compound with moments on an open d shell can be several times too narrow."]}, "run_times": {"this_property": ["r²SCAN finite-difference Γ-point phonons with their ground state (9 atoms, 300 k-points, spin-polarised): 4.9 min on 16 vCPUs (AMD EPYC).", "r²SCAN single point with Berry-phase polarisation, 28 runs (9 atoms, 7×7×7 k-mesh, spin-polarised): 13 to 41 s each on 16 vCPUs, summing to 9.4 min.", "HSE06 single point (9 atoms, 60 k-points, spin-polarised): 33 s on 16 vCPUs (AMD EPYC).", "HSE06 DFPT permittivity and Born charges with their ground state (9 atoms, 60 k-points, further k-points of its own for the field's response, spin-polarised): 4.9 min on 16 vCPUs (AMD EPYC).", "Together these used 5.3 vCPU-hours."]}}